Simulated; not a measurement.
{"material": "amorphous SiO₂/largely crystalline HfO₂ with an oxide layer of 75% Be and 25% Sc", "family": "dipole layers between amorphous silica and largely crystalline hafnia", "design": {"dopant": "Sc", "codopant": "Be", "share": 75}, "added_cations_1e14_per_cm2": {"Be": 5.44, "Sc": 1.81}, "method": "Learned potentials made this structure. NEP89 quenched the two films, and PET-MAD relaxed them, and then, with every mass set to 25 u, melted the middle of the stack at 5000 K, held it at 3200 K for 4.5 ps, cooled it to 1400 K in 9 ps and then to 100 K, and relaxed it. r²SCAN at 500 eV (PAW, Γ point, dipole correction) then relaxed it for up to 12 steps, towards 0.12 eV/Å. Atoms tagged 0 stayed where the potentials put them, and those tagged 2 moved as one body. The undoped stacks' and crystalline oxides' values were calculated beforehand in the DFT code, with the same PAW files. A threshold shift is the vacuum step of a blank, which is the same stack with a layer of HfO₂, less this stack's.", "check_against_measurements": "This method missed its check: for six elements, differences between mean shifts were 0.32 V off, where 0.25 was allowed and predicting no change gives 0.44. That supports a large change's direction, and not its size. The other quantities are unchecked. No measured shift was compared for Be. Measured with Sc alone, in other stacks: −0.05 V for a whole film of its oxide, with fixed charge taken out (Adachi et al., ECS Transactions 11(4), 157, 2007).", "limits": "There is no silicon channel, gate metal or fixed charge, and the layer was put at the interface by hand. The potentials have no explicit long-range electrostatics. PET-MAD's energies favour large dipoles more than r²SCAN's do, so it probably exaggerates differences between layers. The slab's free faces can set its gap. The melt's height is fixed by an assumed volume for each oxide, which the added thickness mostly repeats.", "note": "This is one small glass. Its step scatters from glass to glass by 0.6 to 1.2 V, depending on the layer, so only the mean of many is a prediction. A state's shares are as the DFT code divides it among the atoms, and another division would give other shares.", "zero_of_the_shifts": "The blank only adds HfO₂ to HfO₂, which should shift nothing, yet its vacuum step lies 0.26 ± 0.05 V from that of the stack with no layer, for an unknown cause. So the zero of these shifts is unsure by about that much, and those from the blank were mostly more negative than the measured ones.", "threshold_shift_of_all_cells_V": {"mean": 0.051, "standard_error": 0.065, "cells": 128, "mean_from_the_stack_with_no_layer": 0.316}, "r2SCAN": {"vacuum_step_hafnia_less_silica_eV": 0.222, "slab_gap_eV": 4.04, "highest_filled_state_shares": {"Si": 0.0, "O": 0.94, "Hf": 0.05, "Be": 0.0, "Sc": 0.0}, "lowest_empty_state_shares": {"Si": 0.02, "O": 0.47, "Hf": 0.46, "Be": 0.02, "Sc": 0.03}, "threshold_shift_V": -0.618, "largest_force_left_eV_per_angstrom": 0.089, "dopants": {"Be": {"effective_coordination_number": 3.31, "oxygen_bond_angstrom": 1.594, "share_of_its_oxygens_on_Si": 0.58, "share_of_its_oxygens_on_Hf": 0.74}, "Sc": {"effective_coordination_number": 5.01, "oxygen_bond_angstrom": 2.104, "share_of_its_oxygens_on_Si": 0.2, "share_of_its_oxygens_on_Hf": 0.9}}, "Si_O_Si_bridges": 40, "oxygens_on_one_Si": 16, "O_O_bonds": 0}, "structure_from_the_learned_potentials": {"cell_angstrom": [10.5, 10.5, 29.0], "elements": "Si O O Si Si Si Si O O Si Si O Si O O O O O O Si O O Si O O O O Si O Si O Si O O O O O O Si O O O Si O Si O Si Si O Si O Si Si O O Si O O O O O O O Si O Si O O O O O O O O O O Hf O O O O O O Hf Hf O Hf Hf Hf Hf O Hf O O Hf Hf Hf O O O O O O Hf Hf O O O O O O O Hf O O Hf O O O O O Hf O Hf O O O O O O O Hf O Hf O Hf Hf O O O Hf O Hf Hf Be Be O O O Be Sc O O Be O O Sc O Be Be O", "tags": "11100111110010101000110110011010100010101011100001110010100110110111010111121121121111111211121121112122112111212211122121112212122112112111221111111111111111111", "positions_angstrom": [[0.311, 9.607, 13.684], [2.965, 5.723, 10.086], [2.982, 8.216, 11.166], [3.596, 3.694, 6.685], [5.059, 10.08, 8.505], [0.522, 3.846, 12.928], [6.05, 8.891, 13.169], [0.008, 9.412, 12.115], [1.945, 1.004, 16.633], [2.567, 6.674, 11.373], [6.963, 6.134, 8.272], [6.933, 4.547, 8.563], [9.405, 10.07, 11.117], [4.485, 0.013, 5.295], [5.603, 4.492, 12.132], [4.47, 0.942, 7.809], [0.283, 1.589, 11.564], [0.477, 1.61, 7.952], [4.698, 9.013, 7.357], [1.615, 8.083, 7.144], [3.243, 6.047, 12.737], [10.164, 5.977, 9.396], [4.222, 6.594, 6.638], [0.343, 4.447, 11.437], [8.308, 3.501, 10.893], [10.227, 4.294, 7.294], [6.672, 10.283, 8.672], [3.671, 9.657, 11.329], [1.785, 2.81, 13.078], [5.058, 1.201, 6.292], [9.524, 3.229, 13.145], [3.952, 9.093, 5.894], [10.044, 10.465, 9.736], [4.401, 7.62, 5.357], [2.312, 8.982, 5.935], [0.42, 6.954, 7.072], [5.98, 8.212, 14.618], [8.428, 6.353, 7.57], [2.987, 4.171, 9.513], [5.656, 6.439, 7.38], [8.442, 8.81, 10.774], [4.059, 3.789, 8.233], [1.619, 1.317, 12.379], [3.544, 3.335, 10.78], [7.339, 3.276, 9.569], [4.502, 2.638, 5.841], [7.608, 0.792, 7.773], [0.862, 3.185, 7.769], [8.03, 2.126, 8.644], [7.696, 7.433, 11.021], [0.861, 8.274, 14.445], [10.29, 5.879, 10.972], [9.959, 5.845, 7.811], [2.048, 3.235, 6.669], [4.686, 9.51, 12.583], [10.395, 0.1, 8.206], [6.938, 6.945, 9.688], [1.39, 3.783, 9.196], [3.802, 5.15, 6.037], [4.475, 9.858, 9.959], [2.701, 0.449, 11.528], [8.996, 0.065, 7.344], [3.376, 5.768, 18.707], [5.008, 3.061, 11.437], [0.916, 9.347, 7.945], [2.944, 2.236, 16.245], [5.981, 2.644, 10.222], [6.615, 7.712, 12.192], [6.688, 1.162, 6.457], [0.949, 6.857, 11.503], [2.917, 7.122, 7.553], [8.762, 6.25, 11.581], [6.652, 8.414, 19.537], [4.378, 8.619, 18.136], [1.012, 0.532, 19.436], [6.746, 0.247, 23.705], [5.411, 2.531, 14.559], [9.536, 10.331, 14.286], [8.676, 6.024, 22.065], [8.944, 3.808, 16.455], [6.362, 1.594, 18.659], [9.94, 3.983, 21.324], [9.402, 9.55, 18.701], [7.744, 4.304, 13.082], [2.433, 5.268, 15.023], [8.481, 0.833, 11.639], [0.476, 10.403, 17.649], [8.004, 2.315, 17.441], [0.201, 2.352, 20.343], [5.274, 5.824, 22.575], [9.5, 2.705, 18.739], [5.539, 2.324, 20.794], [6.512, 4.27, 14.728], [3.586, 9.415, 22.533], [8.152, 8.103, 17.998], [10.346, 5.955, 20.757], [7.613, 7.602, 21.359], [3.973, 7.673, 20.56], [7.146, 2.381, 13.28], [6.639, 9.546, 17.109], [6.658, 4.825, 23.549], [0.342, 5.647, 18.782], [0.378, 7.525, 21.829], [5.506, 9.866, 22.515], [5.043, 6.858, 19.198], [8.463, 5.756, 14.455], [7.42, 2.69, 21.615], [6.208, 6.103, 20.695], [4.06, 4.289, 14.355], [1.214, 8.103, 19.532], [1.998, 2.487, 21.45], [1.298, 8.672, 16.948], [2.75, 0.559, 21.277], [6.072, 7.894, 22.685], [9.258, 0.779, 16.759], [7.378, 5.208, 16.318], [4.498, 3.215, 19.297], [6.392, 0.279, 20.898], [4.632, 4.111, 21.552], [3.328, 9.407, 15.353], [3.52, 6.555, 23.077], [2.905, 4.127, 20.262], [8.798, 6.372, 17.167], [7.958, 10.274, 15.498], [8.555, 9.281, 21.976], [9.899, 0.815, 21.42], [6.988, 10.201, 13.501], [8.911, 2.411, 23.654], [2.038, 3.602, 16.19], [1.847, 5.65, 21.042], [4.466, 1.301, 22.101], [1.755, 6.943, 18.108], [0.91, 5.917, 16.386], [8.188, 0.94, 22.536], [6.101, 6.747, 17.183], [10.273, 9.262, 20.662], [8.312, 4.066, 22.75], [1.528, 3.332, 19.012], [3.971, 0.411, 19.702], [9.007, 7.37, 19.839], [2.47, 7.683, 21.833], [1.465, 9.614, 21.581], [5.65, 10.169, 18.967], [4.815, 8.233, 16.226], [2.107, 8.401, 15.581], [2.729, 0.251, 14.923], [6.863, 1.526, 15.767], [0.792, 5.084, 13.93], [4.795, 2.042, 12.647], [9.337, 2.27, 11.647], [9.861, 6.863, 15.395], [4.437, 2.579, 16.761], [3.165, 6.996, 15.898], [4.381, 5.027, 13.019], [6.58, 3.869, 17.587], [8.849, 8.548, 16.086], [0.263, 4.104, 17.534], [1.539, 0.257, 13.745], [5.316, 2.929, 18.004], [7.438, 0.99, 12.736], [3.508, 1.58, 14.827]]}, "structure_after_r2SCAN": {"cell_angstrom": [10.5, 10.5, 29.0], "elements": "Si O O Si Si Si Si O O Si Si O Si O O O O O O Si O O Si O O O O Si O Si O Si O O O O O O Si O O O Si O Si O Si Si O Si O Si Si O O Si O O O O O O O Si O Si O O O O O O O O O O Hf O O O O O O Hf Hf O Hf Hf Hf Hf O Hf O O Hf Hf Hf O O O O O O Hf Hf O O O O O O O Hf O O Hf O O O O O Hf O Hf O O O O O O O Hf O Hf O Hf Hf O O O Hf O Hf Hf Be Be O O O Be Sc O O Be O O Sc O Be Be O", "tags": "11100111110010101000110110011010100010101011100001110010100110110111010111121121121111111211121121112122112111212211122121112212122112112111221111111111111111111", "positions_angstrom": [[0.052, 9.418, 13.685], [2.976, 5.682, 10.025], [2.909, 8.161, 10.931], [3.596, 3.694, 6.685], [5.059, 10.08, 8.505], [0.372, 3.732, 12.864], [5.866, 8.775, 13.142], [-0.258, 9.248, 12.116], [1.601, 0.792, 16.772], [2.577, 6.624, 11.308], [6.963, 6.134, 8.272], [6.933, 4.547, 8.563], [9.271, 10.082, 11.096], [4.485, 0.013, 5.295], [5.496, 4.331, 12.173], [4.47, 0.942, 7.809], [0.041, 1.338, 11.55], [0.477, 1.61, 7.952], [4.698, 9.013, 7.357], [1.615, 8.083, 7.144], [3.314, 6.061, 12.635], [10.177, 5.979, 9.388], [4.222, 6.594, 6.638], [0.167, 4.378, 11.4], [8.157, 3.469, 10.933], [10.227, 4.294, 7.294], [6.672, 10.283, 8.672], [3.564, 9.582, 11.248], [1.59, 2.634, 12.952], [5.058, 1.201, 6.292], [9.39, 3.093, 13.11], [3.952, 9.093, 5.894], [9.967, 10.356, 9.701], [4.401, 7.62, 5.357], [2.312, 8.982, 5.935], [0.42, 6.954, 7.072], [5.808, 8.214, 14.648], [8.428, 6.353, 7.57], [2.984, 4.137, 9.502], [5.656, 6.439, 7.38], [8.204, 8.891, 10.735], [4.059, 3.789, 8.233], [1.416, 1.128, 12.325], [3.468, 3.261, 10.768], [7.266, 3.254, 9.562], [4.502, 2.638, 5.841], [7.608, 0.792, 7.773], [0.862, 3.185, 7.769], [8.03, 2.126, 8.644], [7.619, 7.452, 11.02], [0.59, 8.093, 14.456], [10.245, 5.874, 10.971], [9.959, 5.845, 7.811], [2.048, 3.235, 6.669], [4.466, 9.352, 12.581], [10.395, 0.1, 8.206], [6.882, 6.921, 9.687], [1.39, 3.783, 9.196], [3.802, 5.15, 6.037], [4.481, 9.901, 9.973], [2.535, 0.328, 11.46], [8.996, 0.065, 7.344], [3.032, 5.432, 18.698], [4.918, 2.933, 11.419], [0.916, 9.347, 7.945], [2.635, 1.914, 16.241], [5.893, 2.596, 10.17], [6.502, 7.612, 12.199], [6.688, 1.162, 6.457], [0.965, 6.753, 11.522], [2.917, 7.122, 7.553], [8.756, 6.348, 11.546], [6.301, 8.077, 19.537], [4.064, 8.327, 18.11], [0.684, 0.196, 19.458], [6.382, -0.108, 23.706], [5.164, 2.328, 14.56], [9.303, 10.15, 14.329], [8.312, 5.668, 22.066], [8.612, 3.509, 16.489], [6.018, 1.299, 18.676], [9.576, 3.628, 21.325], [9.085, 9.239, 18.722], [7.542, 4.122, 13.131], [2.202, 4.986, 15.13], [8.269, 0.814, 11.581], [0.152, 10.123, 17.652], [7.661, 2.007, 17.466], [-0.158, 1.998, 20.36], [4.909, 5.468, 22.576], [9.155, 2.359, 18.752], [5.166, 1.984, 20.795], [6.23, 4.077, 14.754], [3.222, 9.059, 22.534], [7.829, 7.837, 18.018], [9.981, 5.602, 20.76], [7.248, 7.246, 21.36], [3.594, 7.34, 20.523], [6.995, 2.221, 13.362], [6.33, 9.264, 17.135], [6.294, 4.469, 23.55], [-0.005, 5.317, 18.782], [0.014, 7.169, 21.83], [5.142, 9.51, 22.516], [4.689, 6.534, 19.185], [8.244, 5.533, 14.474], [7.056, 2.334, 21.616], [5.828, 5.757, 20.678], [3.79, 4.093, 14.279], [0.856, 7.745, 19.556], [1.634, 2.131, 21.451], [0.985, 8.382, 16.967], [2.386, 0.203, 21.278], [5.707, 7.538, 22.686], [8.887, 0.478, 16.793], [7.093, 4.92, 16.369], [4.126, 2.879, 19.287], [6.027, -0.076, 20.899], [4.268, 3.755, 21.553], [3.059, 9.139, 15.317], [3.155, 6.199, 23.078], [2.543, 3.771, 20.275], [8.489, 6.125, 17.18], [7.638, 9.99, 15.464], [8.19, 8.925, 21.977], [9.534, 0.46, 21.421], [6.815, 10.074, 13.404], [8.546, 2.055, 23.655], [1.734, 3.29, 16.147], [1.482, 5.294, 21.043], [4.102, 0.945, 22.102], [1.419, 6.626, 18.129], [0.598, 5.609, 16.401], [7.824, 0.584, 22.536], [5.75, 6.444, 17.138], [9.908, 8.914, 20.684], [7.948, 3.711, 22.751], [1.165, 2.996, 19.023], [3.641, 0.093, 19.714], [8.65, 7.036, 19.848], [2.105, 7.327, 21.834], [1.1, 9.258, 21.582], [5.317, 9.857, 18.978], [4.562, 7.967, 16.231], [1.822, 8.166, 15.606], [2.634, -0.091, 14.633], [6.516, 1.232, 15.76], [0.707, 4.938, 13.87], [4.681, 1.864, 12.591], [9.146, 2.195, 11.664], [9.592, 6.66, 15.455], [4.125, 2.345, 16.726], [2.877, 6.746, 15.931], [4.235, 4.909, 13.02], [6.244, 3.591, 17.612], [8.555, 8.311, 16.102], [-0.055, 3.765, 17.548], [1.334, 0.036, 13.66], [4.978, 2.646, 18.009], [7.257, 0.878, 12.71], [3.238, 1.297, 14.805]]}, "run_times": ["melt and quench of 2 cells with the learned potential PET-MAD, 64 runs (161 atoms): 1,920 to 4,810 s each on 4 vCPUs (AMD EPYC, Intel Xeon).", "r²SCAN relaxation, 128 runs (161 atoms): 111 to 1,269 s each on 16 vCPUs (AMD EPYC, Intel Xeon).", "HSE06 single point, 4 runs (161 atoms): 605 to 812 s each on 16 vCPUs (AMD EPYC, Intel Xeon)."]}